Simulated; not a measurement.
{"formula": "Ta3Co3C", "space_group": "Fd-3m", "property": "magnetic ground state among collinear orders", "method": {"name": "r²SCAN", "program": "dft", "known_error": "On metals of V to Ni other than oxides and halides in our tests, it told rightly whether a magnet has a net moment or is an antiferromagnet in 82 of 96, made strong magnets' net moments 14% too large on average, and gave moments to 13 of 22 that have no magnetic order. Its competing phases and elements may have used one too. Put on one zero, their energies agreed within 0.13 meV per atom in nine of ten, but about one magnetic run in fifty ended in another state."}, "notes": ["The moments are spins alone, and a site's is that within a sphere whose radius is about 0.4 of its atom's shortest bond.", "A label such as Co1 counts that element's sites, in the structure's order.", "The values with spin–orbit coupling rest on a further run, with no atom moved and the spins started along c. All the others leave it out.", "The polarisation is averaged over about 0.1 eV.", "Moments that are too large can reverse the polarisation's sign, as they do in iron.", "r²SCAN puts the magnetic metals Cr, Fe and Co too low in energy beside many of their compounds, so one that has been made can seem unstable, most of all where that element is among its competing phases.", "In our tests r²SCAN made most magnetic metals' net moments too large, a few by over half. A weak moment can be several times too large, and even a large one may not be real."], "caution": "Some of these results are doubtful; see the notes after them.", "values": {"magnetic_order": "ferromagnetic", "kind_of_order_is_decided_in_this_method": true, "net_moment_μB_per_formula_unit": 4.29, "magnetisation_T": 0.55, "site_moments_μB": {"Ta": -0.03, "Co1": 1.72, "Co2": 1.64}, "spin_polarisation_at_fermi_level_percent": 0, "with_spin_orbit": {"sizes_of_spin_moments_μB": {"Co": 1.68}, "net_spin_moment_μB_per_formula_unit": 4.36}, "without_it_on_the_same_k_points": {"sizes_of_spin_moments_μB": {"Co": 1.67}, "net_spin_moment_μB_per_formula_unit": 4.32}, "list_of_orders": [{"order": "parallel spins", "energy_meV_per_magnetic_atom": 0}, {"order": "spins opposed in 1/3 of the Co1–Co2 pairs at 2.41 Å, 2/3 of the Co1–Co1 pairs at 4.00 Å and 2/3 of the Co2–Co2 pairs at 4.14 Å", "energy_meV_per_magnetic_atom": 47}, {"order": "spins opposed in half of the Co1–Co2 pairs at 2.41 Å, none of the Co1–Co1 pairs at 4.00 Å and all of the Co2–Co2 pairs at 4.14 Å", "energy_meV_per_magnetic_atom": 58}]}, "structure": {"origin_choice": 2, "cell": {"a": 11.317}, "sites": [["Ta", "48f", 0.4317, 0.125, 0.125], ["Co", "16c", 0, 0, 0], ["Co", "32e", 0.2025, 0.2025, 0.2025], ["C", "16d", 0.5, 0.5, 0.5]], "relaxed_in": "r²SCAN", "starting_structure": "a calculated one from the Materials Project"}, "ground_state": {"method": "r²SCAN", "program": "dft", "energy_above_hull_meV_per_atom": 57}, "notes_on_the_results": {"notes": ["By their coarse meshes of k-points, the list's energies can be several meV off.", "This is the lowest state found from 11 collinear starts. The list's distances and energies, per Co, are from rougher runs with fewer k-points, on the structure relaxed from parallel spins. With the two compared states relaxed and with the full k-points, the best other state lies 24 meV per Co higher. The list leaves out further states, from +70 up."]}}